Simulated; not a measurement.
{"material": "amorphous Si₇₆Al₂₄ oxynitride with 57% N", "nominal_atomic_percent": {"Al": 9.74, "N": 33.86, "O": 25.54, "Si": 30.86}, "how_its_cells_were_made": "The learned potential PET-MAD-S 1.6 cooled 6 melts of about 100 atoms (starting temperature 3900 to 4200 K) at 86 to 93 K/ps, with its pressure corrected to DFT's, to 45% of their starting temperature, and then to 300 K in a few ps. VASP, in r²SCAN+rVV10 without spin, then relaxed each glass's atoms and volume at 0 K. Springs kept the hot anions from pairing. So fast a quench leaves more disorder than a real glass has, and the composition may really crystallise or unmix.", "cell": "Number 6 of 6. One cell's values scatter about the glass's.", "atoms_in_the_cell": {"Al": 10, "N": 34, "O": 26, "Si": 31}, "structure": {"method": "A learned potential's quench, last relaxed in r²SCAN+rVV10 by our DFT code.", "cubic_cell_side_angstrom": 10.413, "positions_angstrom": {"Al": [[10.12, 0.36, 4.84], [0.3, 10.3, 10.27], [5.0, 8.15, 3.39], [8.52, 5.18, 0.67], [1.86, 2.04, 1.65], [3.48, 2.04, 7.39], [3.56, 3.69, 0.13], [1.32, 7.87, 3.9], [7.47, 1.08, 5.92], [2.25, 6.13, 9.22]], "N": [[6.27, 0.48, 7.25], [6.83, 7.53, 3.68], [3.93, 7.74, 10.29], [8.81, 5.67, 7.35], [5.63, 0.07, 10.1], [0.86, 0.54, 1.41], [9.12, 0.31, 6.38], [6.64, 4.2, 8.61], [0.02, 0.53, 8.58], [1.17, 1.28, 5.56], [7.16, 8.48, 0.88], [0.76, 5.07, 9.12], [5.11, 9.69, 2.41], [4.31, 2.4, 9.21], [2.1, 6.0, 0.66], [1.99, 8.34, 2.19], [3.73, 0.51, 6.3], [3.98, 5.08, 9.26], [4.19, 6.79, 2.55], [2.77, 0.16, 3.57], [4.31, 4.04, 1.72], [2.24, 8.65, 5.44], [8.19, 6.53, 9.76], [10.08, 4.66, 1.57], [4.36, 3.58, 6.86], [3.59, 1.34, 1.24], [5.5, 8.47, 5.71], [7.13, 10.26, 4.54], [2.24, 2.88, 3.24], [2.19, 7.74, 8.28], [5.91, 6.72, 8.17], [9.96, 3.25, 6.95], [3.56, 6.31, 6.31], [8.61, 5.13, 4.41]], "O": [[7.4, 3.78, 0.77], [4.53, 8.94, 7.96], [1.87, 2.24, 7.93], [9.78, 8.83, 0.02], [5.82, 5.98, 0.57], [0.65, 6.71, 6.27], [4.19, 4.43, 4.34], [7.61, 1.67, 9.3], [7.92, 9.51, 8.84], [9.79, 8.32, 7.76], [1.81, 3.33, 0.43], [0.47, 9.5, 3.84], [9.06, 3.87, 9.43], [8.72, 9.13, 2.84], [9.23, 1.18, 3.59], [4.8, 1.95, 3.52], [6.36, 5.09, 3.0], [0.51, 6.39, 3.64], [7.3, 0.64, 1.78], [2.04, 4.01, 5.69], [7.74, 2.75, 5.5], [8.4, 7.86, 5.74], [6.2, 5.89, 5.67], [8.64, 6.5, 2.11], [2.97, 10.27, 9.5], [10.29, 3.4, 4.35]], "Si": [[7.57, 3.23, 9.69], [7.14, 8.64, 5.03], [1.39, 2.91, 4.68], [6.75, 0.38, 8.86], [7.39, 5.8, 8.41], [4.97, 6.47, 9.69], [7.03, 5.8, 4.27], [3.55, 4.61, 5.82], [9.76, 5.46, 3.07], [1.52, 9.9, 2.54], [5.21, 6.89, 6.55], [2.98, 7.24, 1.39], [9.05, 3.68, 5.42], [9.52, 7.09, 6.72], [4.12, 0.93, 10.13], [6.25, 9.92, 1.18], [4.16, 0.67, 2.73], [8.06, 0.21, 3.14], [0.47, 1.75, 7.31], [5.0, 9.89, 6.72], [3.34, 8.73, 9.03], [4.95, 3.88, 8.39], [3.91, 3.31, 3.2], [2.16, 7.42, 6.61], [7.85, 7.9, 2.32], [5.15, 5.46, 1.99], [0.93, 4.79, 0.46], [9.93, 4.48, 8.15], [9.38, 9.89, 7.79], [8.34, 8.2, 10.04], [2.5, 10.39, 5.26]]}}, "density": {"method": "The volume that VASP's r²SCAN+rVV10 gave after the learned potential's quench.", "known_error": "It was 4% from the measured density (root mean square) in 45 oxide glasses and dense films.", "g_per_cm3": 2.99}, "thermal_conductivity": {"method": "Calculated by the harmonic theory of Allen and Feldman, in r²SCAN+rVV10 without spin, by our plane-wave PAW DFT code. That relaxed the cell's atoms again at its volume, to 0.003 eV/Å, and found its force constants by perturbation theory, at 500 eV and Γ. They were interpolated to 4×4×4 wavevectors, with the long-ranged forces of the Born charges. A mode's diffusivity sums its couplings to the others by the heat flux, and we gave that sum's delta function a Gaussian's standard deviation of 1.7 meV, which is four spacings of the lower half of the modes. The modes have Bose–Einstein statistics, and the structure is frozen at every temperature. Anharmonicity, the long free paths of sound waves, any electrons' heat and a film's interfaces are left out.", "known_error": "It usually reads low, and it failed its check on films. For about 55 bulk oxide glasses at room temperature, it gave a median 0.8 of the measured value, and 0.65 to 1.1 for eight in ten. About a quarter of those were measured as diffusivities, which we multiplied by our own heat capacities. For 19 oxide and nitride films the median was 0.8 too, but that range was 0.5 to 1.6, and it predicted the changes between one laboratory's films no better than assuming none. In–Zn and In–Ga–Zn oxides read 0.45 to 0.75, and no oxide of Hf or Zr could be checked. Other temperatures are nearly unchecked, and the cold values can be much lower still, as Si₃N₄'s was at 100 K.", "cautions": ["Some of these results are doubtful; see the notes after them."], "at_300_k_w_per_m_k": 1.26, "along_x_y_and_z_at_300_k_w_per_m_k": [1.17, 1.31, 1.31], "by_temperature_w_per_m_k": {"100 K": 0.476, "150 K": 0.757, "200 K": 0.973, "250 K": 1.14, "300 K": 1.26, "400 K": 1.43, "500 K": 1.53, "600 K": 1.6}, "notes_on_the_results": {"cautions": ["In this cell, halving or doubling the Gaussian changes the value at 100 K by 12%."]}}, "dielectric_response": {"method": "Perturbation theory in r²SCAN+rVV10 by our DFT code, on a shifted 2×2×2 mesh, with the ions' part from the harmonic modes at Γ. One soft mode can dominate that part in a cell.", "known_error": "These weren't themselves checked against measurements. In 356 oxide cells both constants were a median 2% above those of a method in VASP, whose static constant erred by about 25% against measured oxides. That one was 1.6 to 1.8 times too high for five of nine films with much La or Zr, and only 0.4 to 0.6 of the four highest measured constants, those of Nb₂O₅, SrTa₂O₆, LaLuO₃ and a bismuth borate.", "electronic_dielectric_constant": 3.46, "static_dielectric_constant": 8.72, "mean_born_charges_e": {"Al": 2.74, "N": -2.31, "O": -1.93, "Si": 3.27}}, "run_times": ["r²SCAN+rVV10 relaxation, perturbation theory with a field and Allen–Feldman sums in our DFT code (101 atoms): 347 s on 16 vCPUs (AMD EPYC)."]}